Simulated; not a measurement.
{"material": "TiNi₃ on F-terminated diamond(111)", "family": "contacts to diamond", "design": {"semiconductor": "diamond", "face": "(111)", "contact": "TiNi3", "termination": "F"}, "name": "TiNi₃ on F-terminated diamond(111)", "semiconductor": "diamond", "semiconductor_face": "(111)", "contact": "TiNi3", "contact_structure": "relaxed from COD 1010452", "contact_space_group": "P6_3/mmc", "spin": "none, so any magnetic order is left out", "terminating_element": "F", "segregated_element": null, "method": "Periodic cells of alternating semiconductor and contact, each with two interfaces and its own orientation of the contact, which takes the strain. The learned potential PET-MAD chose each cell's endings and arrangement. Our DFT code then relaxed all but the semiconductor's middle in r²SCAN (PAW, 480 eV). A barrier joins r²SCAN's Fermi level to the bulk's HSE06 band edges through the electrostatic potential in that middle, with spin–orbit coupling in the valence edge. It and the interface energy are means of the cell's two interfaces. The interface energy is against the bulk semiconductor and the strained contact, whose strain energy is the learned potential's, at the chemical potentials given, which are in the middle of any range that is left free, and against the pure element for any added atoms. That with no reservoir has each cell at the potentials that favour it least, of those that the two crystals allow. A relaxation has settled once its forces are under 0.12 eV/Å and the next step promises under 0.03 eV, or once they are under 0.35 eV/Å and two steps have gained under 0.03 eV.", "check_against_measurements": {"summary": "This method failed its comparison with measurements on such contacts. Against published hole barriers of 38 contacts on bare or terminated diamond, it was 0.62 eV off (root mean square), and 0.31 eV too high on average. The difference between two contacts or terminations was 0.66 eV off, which ties with the 0.67 eV of predicting none. Compounds and interface energies are unchecked. That comparison came before terminated faces were made to keep their order, and a rerun of most of those cases was no better. The calculated gap is 5.30 eV, against a measured 5.47 (as quoted by Baumann and Nemanich, Journal of Applied Physics 83, 2072, 1998). So these values are this method's, and aren't known to be a real contact's.", "properties": {}}, "notes": ["with one cell, the barrier is that of the arrangement found, and another search could give a different one", "the interface energy includes the added atoms' binding, against their own gas or crystal, so it can be negative", "every interface is clean and at 0 K; the search lets the outer 3 to 4 Å of each crystal mix, which for a reactive metal can take up most or all of the contact, as that may be only 11 Å thick", "the search is short and can miss the lowest arrangement, and the barriers have no image lowering or band bending", "the k-mesh is shifted to leave out the zone's centre, so states at a band's very edge aren't sampled; a negative barrier means that the Fermi level lies in the band, and its size is rough", "VASP supplied the band edges' small steps from the k-mesh to the true extrema, and the spin–orbit shift", "each face has one terminating atom for each of its outer atoms, and the search favoured arrangements that keep that layer on it under the contact"], "electron_barrier_eV": 1.35, "hole_barrier_eV": 3.95, "hse06_band_gap_eV": 5.3, "interface_energy_J_per_m2": -3.4, "interface_energy_with_no_reservoir_J_per_m2": -3.4, "values_are": "means over the cells", "cells_without_a_result": 0, "barrier_standard_error_eV": 0.23, "barrier_standard_error_is": "from the 0.23 eV by which such a contact's cells usually scatter", "chemical_potentials_against_the_elements_eV": {"C": 0.0, "Ti": -0.94, "Ni": -0.31}, "cells": [{"contact_face": "(0001)", "contact_strains_percent": [-0.3, -0.3], "area_angstrom2": 22.0, "formula": "C80F8Ni27Ti9", "electron_barrier_eV": 1.35, "hole_barrier_eV": 3.95, "interface_energy_J_per_m2": -3.4, "rough_electron_barriers_at_the_semiconductors_upper_and_lower_faces_from_the_field_in_its_middle_eV": [1.29, 1.4], "k_mesh": [6, 6, 1], "largest_force_eV_per_angstrom": 0.287, "relaxation_settled": true, "thickest_mixed_layer_angstrom": 0.0, "contact_atoms": 36, "contact_atoms_over_3.6_angstrom_from_the_semiconductors": 36, "structure_from_the_learned_potential": {"lattice_angstrom": [[5.035, 0.0, 0.0], [-2.518, 4.361, 0.0], [-0.016, -1.466, 43.173]], "species": ["Ni", "Ni", "Ni", "Ti", "Ni", "Ni", "Ni", "Ti", "F", "F", "F", "F", "C", "C", "C", "C", "C", "C", "C", "C", "C", "C", "C", "C", "C", "C", "C", "C", "C", "C", "C", "C", "C", "C", "C", "C", "C", "C", "C", "C", "C", "C", "C", "C", "C", "C", "C", "C", "C", "C", "C", "C", "C", "C", "C", "C", "C", "C", "C", "C", "C", "C", "C", "C", "C", "C", "C", "C", "C", "C", "C", "C", "C", "C", "C", "C", "C", "C", "C", "C", "C", "C", "C", "C", "C", "C", "C", "C", "C", "C", "C", "C", "F", "F", "F", "F", "Ti", "Ni", "Ni", "Ni", "Ti", "Ni", "Ni", "Ni", "Ti", "Ni", "Ni", "Ni", "Ni", "Ni", "Ni", "Ti", "Ni", "Ti", "Ni", "Ni", "Ni", "Ni", "Ni", "Ti", "Ti", "Ni", "Ni", "Ni"], "cartesian_positions_angstrom": [[-1.252, 3.665, -16.422], [2.5, 1.443, -16.422], [0.03, 1.444, -16.422], [1.266, 3.638, -16.362], [2.525, 0.003, -14.435], [0.007, 0.003, -14.434], [1.267, 2.184, -14.435], [3.785, 2.18, -14.267], [3.774, 2.187, -11.914], [2.51, 0.001, -11.885], [0.004, 0.001, -11.888], [1.254, 2.181, -11.89], [2.512, 0.002, -10.493], [3.774, 2.181, -10.495], [0.001, 0.0, -10.496], [1.257, 2.178, -10.495], [2.515, 2.908, -10.016], [3.776, 0.725, -10.017], [-0.002, 2.907, -10.015], [1.256, 0.726, -10.006], [2.52, 2.903, -8.464], [3.775, 0.729, -8.464], [-0.002, 2.908, -8.464], [1.256, 0.724, -8.459], [1.26, 3.635, -7.954], [2.515, 1.452, -7.949], [-1.26, 3.632, -7.945], [-0.002, 1.456, -7.95], [1.258, 3.634, -6.411], [2.518, 1.454, -6.412], [-1.261, 3.632, -6.408], [0.0, 1.454, -6.411], [1.259, 2.179, -5.906], [3.777, 2.179, -5.903], [-0.0, 0.001, -5.905], [-0.003, 4.361, -5.904], [1.26, 2.185, -4.36], [0.002, 0.004, -4.36], [-1.26, 2.18, -4.359], [2.52, -0.002, -4.357], [1.262, 0.731, -3.85], [-0.001, 2.905, -3.85], [3.777, 0.728, -3.846], [2.52, 2.91, -3.849], [1.259, 0.727, -2.313], [0.0, 2.907, -2.313], [3.777, 0.727, -2.313], [2.518, 2.907, -2.313], [2.518, 1.454, -1.799], [1.259, 3.634, -1.799], [0.0, 1.454, -1.799], [-1.259, 3.634, -1.799], [2.518, 1.454, -0.257], [1.259, 3.634, -0.257], [0.0, 1.454, -0.257], [-1.259, 3.634, -0.257], [-1.259, 2.18, 0.257], [-2.518, 4.361, 0.257], [1.259, 2.18, 0.257], [0.0, 4.361, 0.257], [-1.259, 2.18, 1.799], [-2.518, 4.361, 1.799], [1.259, 2.18, 1.799], [0.0, 4.361, 1.799], [0.0, 2.907, 2.313], [1.259, 0.727, 2.313], [2.518, 2.907, 2.313], [3.777, 0.727, 2.313], [0.004, 2.906, 3.846], [1.261, 0.73, 3.848], [2.52, 2.91, 3.848], [3.778, 0.728, 3.851], [-1.254, 3.635, 4.359], [2.519, 1.457, 4.357], [0.002, 1.454, 4.36], [1.261, 3.634, 4.356], [2.518, 1.457, 5.904], [-1.259, 3.636, 5.912], [-0.001, 1.454, 5.906], [1.26, 3.635, 5.903], [-1.259, 2.177, 6.416], [1.258, 2.181, 6.412], [2.522, 0.005, 6.416], [-0.004, 0.003, 6.419], [1.259, 2.181, 7.957], [-1.258, 2.181, 7.966], [2.519, 0.003, 7.965], [0.0, 0.003, 7.968], [0.003, 2.909, 8.452], [2.516, 2.909, 8.451], [1.259, 0.731, 8.454], [3.776, 0.728, 8.459], [-0.003, 2.918, 9.843], [1.267, 0.725, 9.844], [2.52, 2.906, 9.842], [3.77, 0.729, 9.875], [3.773, 0.724, 12.223], [-0.005, 2.908, 12.383], [1.254, 0.727, 12.384], [2.516, 2.905, 12.384], [-1.265, 3.632, 14.313], [1.254, 3.604, 14.372], [2.486, 1.466, 14.373], [0.019, 1.467, 14.373], [3.769, 0.723, 16.439], [1.252, 0.726, 16.437], [-0.004, 2.902, 16.437], [2.508, 2.902, 16.437], [-2.479, 4.33, 18.5], [-0.053, 4.329, 18.5], [-1.266, 2.228, 18.5], [1.252, 2.174, 18.488], [-0.008, 2.902, 20.562], [3.768, 0.721, 20.562], [2.51, 2.902, 20.562], [1.251, 0.72, 20.563], [1.251, 3.576, 22.624], [0.037, 1.475, 22.624], [2.462, 1.475, 22.625], [-1.268, 3.627, 22.638], [3.766, 0.72, 24.686], [1.25, 0.717, 24.688], [-0.011, 2.902, 24.688], [2.51, 2.902, 24.688]]}, "structure_relaxed_in_r2scan": {"lattice_angstrom": [[5.035, 0.0, 0.0], [-2.518, 4.361, 0.0], [-0.02, -1.451, 44.616]], "species": ["Ni", "Ni", "Ni", "Ti", "Ni", "Ni", "Ni", "Ti", "F", "F", "F", "F", "C", "C", "C", "C", "C", "C", "C", "C", "C", "C", "C", "C", "C", "C", "C", "C", "C", "C", "C", "C", "C", "C", "C", "C", "C", "C", "C", "C", "C", "C", "C", "C", "C", "C", "C", "C", "C", "C", "C", "C", "C", "C", "C", "C", "C", "C", "C", "C", "C", "C", "C", "C", "C", "C", "C", "C", "C", "C", "C", "C", "C", "C", "C", "C", "C", "C", "C", "C", "C", "C", "C", "C", "C", "C", "C", "C", "C", "C", "C", "C", "F", "F", "F", "F", "Ti", "Ni", "Ni", "Ni", "Ti", "Ni", "Ni", "Ni", "Ti", "Ni", "Ni", "Ni", "Ni", "Ni", "Ni", "Ti", "Ni", "Ti", "Ni", "Ni", "Ni", "Ni", "Ni", "Ti", "Ti", "Ni", "Ni", "Ni"], "cartesian_positions_angstrom": [[-1.247, 3.675, -17.325], [2.492, 1.43, -17.325], [0.044, 1.432, -17.328], [1.272, 3.631, -17.218], [2.545, -0.011, -15.276], [-0.004, -0.01, -15.278], [1.269, 2.196, -15.278], [3.787, 2.179, -15.343], [3.774, 2.182, -11.884], [2.515, -0.007, -11.885], [-0.0, 0.0, -11.886], [1.267, 2.18, -11.888], [2.518, 0.0, -10.525], [3.778, 2.18, -10.523], [0.003, -0.003, -10.527], [1.261, 2.179, -10.528], [2.518, 2.905, -10.019], [3.78, 0.725, -10.023], [0.003, 2.907, -10.022], [1.26, 0.726, -10.024], [2.52, 2.907, -8.471], [3.777, 0.728, -8.476], [-0.001, 2.905, -8.474], [1.261, 0.726, -8.478], [1.259, 3.635, -7.962], [2.518, 1.452, -7.96], [-1.256, 3.635, -7.959], [0.002, 1.451, -7.962], [1.261, 3.631, -6.421], [2.52, 1.454, -6.42], [-1.258, 3.63, -6.419], [0.001, 1.453, -6.422], [1.26, 2.178, -5.906], [3.779, 2.178, -5.903], [0.002, -0.001, -5.91], [0.001, 4.36, -5.911], [1.258, 2.179, -4.365], [0.001, 0.001, -4.369], [-1.259, 2.18, -4.362], [2.516, 0.001, -4.37], [1.258, 0.726, -3.851], [-0.001, 2.909, -3.854], [3.776, 0.725, -3.854], [2.517, 2.908, -3.853], [1.259, 0.727, -2.313], [0.0, 2.907, -2.313], [3.777, 0.727, -2.313], [2.518, 2.907, -2.313], [2.518, 1.454, -1.799], [1.259, 3.634, -1.799], [0.0, 1.454, -1.799], [-1.259, 3.634, -1.799], [2.518, 1.454, -0.257], [1.259, 3.634, -0.257], [0.0, 1.454, -0.257], [-1.259, 3.634, -0.257], [-1.259, 2.18, 0.257], [-2.518, 4.361, 0.257], [1.259, 2.18, 0.257], [0.0, 4.361, 0.257], [-1.259, 2.18, 1.799], [-2.518, 4.361, 1.799], [1.259, 2.18, 1.799], [0.0, 4.361, 1.799], [0.0, 2.907, 2.313], [1.259, 0.727, 2.313], [2.518, 2.907, 2.313], [3.777, 0.727, 2.313], [0.002, 2.902, 3.85], [1.258, 0.726, 3.852], [2.514, 2.902, 3.85], [3.777, 0.723, 3.853], [-1.259, 3.63, 4.357], [2.517, 1.451, 4.365], [0.001, 1.452, 4.365], [1.258, 3.629, 4.366], [2.519, 1.452, 5.901], [-1.259, 3.635, 5.902], [-0.002, 1.452, 5.902], [1.259, 3.637, 5.903], [-1.259, 2.18, 6.412], [1.259, 2.181, 6.417], [2.519, 0.001, 6.415], [-0.001, -0.0, 6.414], [1.26, 2.182, 7.963], [-1.258, 2.184, 7.955], [2.516, -0.001, 7.96], [-0.001, 0.002, 7.96], [0.001, 2.906, 8.461], [2.518, 2.908, 8.462], [1.258, 0.728, 8.461], [3.775, 0.728, 8.464], [-0.008, 2.907, 9.822], [1.258, 0.73, 9.824], [2.516, 2.909, 9.822], [3.779, 0.733, 9.832], [3.775, 0.723, 13.005], [-0.017, 2.912, 12.942], [1.258, 0.706, 12.944], [2.532, 2.912, 12.945], [-1.263, 3.632, 14.879], [1.256, 3.588, 14.981], [2.483, 1.469, 14.984], [0.035, 1.472, 14.981], [3.774, 0.724, 17.019], [1.255, 0.723, 17.023], [-0.006, 2.906, 17.022], [2.515, 2.906, 17.023], [-2.482, 4.336, 19.078], [-0.048, 4.336, 19.078], [-1.265, 2.228, 19.078], [1.252, 2.18, 19.058], [-0.005, 2.906, 21.13], [3.771, 0.725, 21.13], [2.512, 2.906, 21.13], [1.254, 0.725, 21.13], [1.255, 3.584, 23.183], [0.038, 1.476, 23.183], [2.471, 1.476, 23.183], [-1.263, 3.632, 23.204], [3.769, 0.727, 25.246], [1.253, 0.728, 25.242], [-0.004, 2.905, 25.243], [2.51, 2.906, 25.242]]}}], "run_times": ["structure search with the learned potential PET-MAD (124 atoms): 1,030 s on 16 vCPUs (AMD EPYC).", "r²SCAN relaxation in our DFT code (124 atoms): 1,040 s on 16 vCPUs (Intel Xeon).", "r²SCAN single point in our DFT code (124 atoms): 754 s on 16 vCPUs (Intel Xeon)."]}